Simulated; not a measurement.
{"formula": "CsH", "space_group": "Fm-3m", "property": "relaxed structure and ground state", "method": {"name": "PBE+D3", "program": "dft", "in_general": "The crystal is relaxed with density functional theory in a plane-wave PAW code, using PBE+D3, with spin. That is PBE, a GGA functional, with the D3(BJ) correction for dispersion forces. DFT starts from a learned potential's guess (PET-MAD or PET-OMat) where that lies near the starting structure, and from the starting structure too where the guess goes far. A few collinear magnetic orders are tried wherever a moment survives, and the relaxation keeps the starting symmetry unless such an order lowers it. All this is at 0 K, for perfectly ordered crystals, without zero-point energy, spin–orbit coupling or a Hubbard U."}, "values": {"volume_Å3_per_atom": 31.51, "density_g_per_cm3": 3.53, "formation_energy_eV_per_atom": -0.223, "band_gap_eV": 2.3, "least_direct_gap_eV": 2.3, "magnetic_order": "none"}, "structure": {"cell": {"a": 6.317}, "sites": [["Cs", "4a", 0, 0, 0], ["H", "4b", 0.5, 0.5, 0.5]], "relaxed_in": "PBE+D3", "starting_structure": "a measured one from the Crystallography Open Database", "before_relaxation": {"space_group": "Fm-3m", "cell": {"a": 6.376}, "sites": [["Cs", "4a", 0, 0, 0], ["H", "4b", 0.5, 0.5, 0.5]]}}, "measured": ["Measured at an unlisted temperature: a = 6.376 Å (Wyckoff, Crystal Structures, volume 1, 1963; COD 9008622). The relaxed volume is 2.8% smaller."], "notes_on_the_results": {"notes": ["Relaxed CsH: space group Fm-3m, 2 atoms in the primitive cell, 31.51 Å³ per atom, 3.53 g/cm³", "Neighbours: Cs has 6 H at 3.16 Å [CsH₆ octahedron]. H has 6 Cs at 3.16 Å.", "Formation energy: −0.223 eV per atom, from bcc Cs (space group Im-3m) and H₂ molecules.", "Magnetism: no moments survive from a start with parallel spins.", "Band gap (PBE+D3): 2.30 eV, direct, at L."]}, "run_times": {"this_calculation": ["PBE+D3 single point, 2 runs (2 atoms): 1 s (5×5×5 k-mesh, spin-polarised) and 2 s (9×9×9 k-mesh) on 4 vCPUs (AMD EPYC).", "PBE+D3 relaxation (2 atoms, 5×5×5 k-mesh, 4 steps): 1 s on 4 vCPUs (AMD EPYC).", "PBE+D3 single point with band energies, 3 runs (2 atoms, 5×5×5 k-mesh): from 1 s (bands at 48 k-points) to 1 s (bands at 7 k-points) on 4 vCPUs (AMD EPYC), summing to 3 s.", "s-dftd3, D3 dispersion energies at several volumes (2 atoms): 1 s on 4 vCPUs (AMD EPYC).", "Together these used 32 vCPU-seconds."]}}